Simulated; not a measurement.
{"formula": "Co", "space_group": "Fm-3m", "property": "surface energy and work function", "of": {"face": "(1 0 0)", "termination": "Co, with Co at 1.76 Å beneath it as cut"}, "method": {"name": "r²SCAN on a slab", "program": "dft", "known_error": "In our r²SCAN tests on four faces of Fe and Ni, work functions were 0.25 to 1.0 eV too low, and Fe's mean surface energy matched measurement; other magnets' are untested."}, "notes": ["The slab was started in the crystal's magnetic order, and no other was tried at the face.", "The surface stress is rough: in our test on one face of a metal, it went from 0.8 to 1.9 N/m with the mesh and the thickness.", "The moments are sizes, for each element's outermost atoms, however deep those lie. Each is within a sphere whose radius is about 0.4 of its atom's shortest bond, so a change in that bond at the face changes the value by that alone.", "The cut breaks 64.8 Co–Co (2.48 Å) bonds per nm², for the two new faces together.", "The slab is bare and stoichiometric. A learned potential (PET-OMat) chose its cut and starting positions, from which r²SCAN relaxed it. A reconstruction may have been missed, and no other thickness was tried.", "The remaining notes are on the crystal's structure and ground state.", "A real form can lie above another if it is made at high pressure or temperature. DFT can also misrank two forms, as r²SCAN puts rutile above anatase, and hcp Co above bcc.", "r²SCAN can give a metal moments that are too large, or that the real one lacks, and can choose the wrong order."], "values": {"surface_energy_J_per_m2": 2.49, "work_function_eV": 4.37, "tensile_surface_stress_averaged_over_directions_N_per_m": 2.0, "outer_atoms_move_out_from_slab_middle_A": {"Co": -0.06}, "moment_within_spheres_of_topmost_atoms_μB": {"Co": 2.04}, "their_moment_within_spheres_in_the_crystal_μB": {"Co": 1.95}}, "measured": ["Measured on Co (Fm-3m): mean surface energy 1.95 J/m² (solid at melting point).", "Measured on Co (Fm-3m): mean surface energy 2.282 J/m² (high temperature, near melting point).", "Measured on Co (Fm-3m): mean surface energy 1.95 J/m² (solid-vapour, near melting point).", "Measured on Co (fcc, Fm-3m): work function 5 eV."], "structure": {"cell": {"a": 3.513}, "sites": [["Co", "4a", 0, 0, 0]], "relaxed_in": "r²SCAN", "starting_structure": "a measured one from the Crystallography Open Database", "slab": {"atoms": 9, "thickness_A": 15.8, "surface_cell": {"a": 2.48, "b": 2.48, "gamma": 90.0}}}, "ground_state": {"method": "r²SCAN", "program": "dft", "energy_above_hull_meV_per_atom": 6, "magnetic_order": "ferromagnetic"}, "notes_on_the_results": {"notes": ["The remaining notes are on the crystal's structure and ground state.", "The crystal lies 6 meV per atom above another structure of this formula, one from the Materials Project in space group Im-3m."]}, "run_times": {"this_property": ["The learned potential PET-OMat, screening and relaxations of candidate slabs, 3 runs (at most 96 atoms): from 17 s (1 face) to 25 s (7 faces) on 16 vCPUs (AMD EPYC), summing to 64 s.", "r²SCAN relaxation in a fixed cell, 4 runs (spin-polarised, cell with vacuum): from 51 s (8 atoms, 225 k-points, 4 steps) to 10 min (26 atoms, 90 k-points, 4 steps) on 16 vCPUs, summing to 13 min.", "r²SCAN single point, 5 runs (spin-polarised): from 29 s (1 atom, 15,488 k-points) to 3.5 min (9 atoms, 484 k-points, cell with vacuum) on 4 vCPUs, summing to 9.9 min.", "r²SCAN single point, 3 runs (spin-polarised): from 70 s (2 atoms, 9,328 k-points) to 3.0 min (26 atoms, 176 k-points, cell with vacuum) on 16 vCPUs, summing to 6.2 min.", "Together these used 6.0 vCPU-hours.", "These runs were for 4 cuts of its faces together."]}}